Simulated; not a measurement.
{"formula": "La4PdSn", "space_group": "P2_1/m", "property": "relaxed structure and formation energy", "method": {"name": "r²SCAN", "program": "dft", "known_error": "On alloys and other crystals with few anions or none in our tests, it missed measured formation enthalpies by 0.05 eV per atom and volumes by 1.5% on average. Its competing phases and elements may have used any of our builds. Put on one zero, their energies agreed within 0.13 meV per atom in nine of ten, but about one magnetic run in fifty ended in another state."}, "notes": ["The values with spin–orbit coupling rest on a further run, with no atom moved and the spins started along c. All the others leave it out.", "The hull is built from a list of measured and predicted phases of these elements, in the same method. Most of those were relaxed by a learned potential and then loosely by DFT, which in a few left the potential's cell as it was.", "In our tests the cohesive energies of 22 transition metals missed by 0.4 eV per atom on average, and a compound carries its elements' errors in proportion.", "The states at the Fermi level are averaged over about 0.1 eV.", "A label such as La1 counts that element's sites, in the structure's order.", "The formation energy is relative to double hcp La, fcc Pd (ferromagnetic in r²SCAN, unlike the real metal; the moments lower that metal by about 10 meV per Pd atom) and grey Sn.", "Our list of phases has no other structure of this formula, so none was compared.", "r²SCAN puts grey tin, the reference for Sn, about 0.1 eV per atom too far below white tin, the metal (against the real difference in Mehl et al., arXiv:2010.07168). So a metal's formation energy can be about 0.1 eV too high for each Sn atom, as our fit to measured intermetallics also finds, with a wide scatter. That changes its energy above the hull only where elemental Sn is a competing phase."], "caution": "Some of these results are doubtful; see the notes after them.", "structure": {"cell": {"a": 5.631, "b": 7.352, "c": 9.025, "beta": 99.44}, "sites": [["La", "2e", 0.159, 0.25, 0.042], ["La", "2e", 0.7841, 0.25, 0.631], ["La", "4f", 0.3236, 0.5261, 0.7314], ["Pd", "2e", 0.6544, 0.25, 0.9444], ["Sn", "2e", 0.2225, 0.25, 0.4134]], "relaxed_in": "r²SCAN", "before_relaxation": {"source": "a calculated one from the Alexandria database", "space_group": "P2_1/m", "cell": {"a": 5.638, "b": 7.282, "c": 9.047, "beta": 99.4}, "sites": [["La", "2e", 0.1575, 0.25, 0.045], ["La", "2e", 0.7861, 0.25, 0.631], ["La", "4f", 0.3224, 0.526, 0.7299], ["Pd", "2e", 0.6513, 0.25, 0.9437], ["Sn", "2e", 0.2242, 0.25, 0.4144]]}}, "values": {"formation_energy_eV_per_atom": -0.595, "energy_above_hull_meV_per_atom": 72, "cohesive_energy_eV_per_atom": 4.44, "band_gap_eV": 0.0, "states_at_fermi_level_per_eV_per_atom": 1.04, "unenhanced_sommerfeld_coefficient_mJ_per_K2_per_mol_of_atoms": 2.46, "density_g_per_cm3": 7.04, "volume_Å3_per_atom": 30.71, "magnetic_order": "antiferromagnetic", "kind_of_order_is_decided_in_this_method": false, "net_moment_μB_per_formula_unit": 0.0, "formation_energy_with_spin_orbit_eV_per_atom": -0.594, "band_gap_with_spin_orbit_eV": 0.0, "states_at_fermi_level_with_spin_orbit_per_eV_per_atom": 1.04, "dimensions_of_bonding": 3, "is_polar": false, "nearest_neighbours_Å": {"La–Pd": 2.83, "La–Sn": 3.31}, "neighbours": {"La1": "2 Pd at 2.83 and 3.06 Å, 1 Sn at 3.31 Å and 9 La at 3.66 to 4.10 Å [2 more Pd at 3.82 Å]", "La2": "1 Pd at 3.03 Å, 4 Sn (1 at 3.40, 1 at 3.44 and 2 at 3.70 Å) and 7 La at 3.53 to 3.96 Å", "La3": "2 Pd at 3.18 and 3.34 Å, 8 La at 3.29 to 4.06 Å and 3 Sn (1 at 3.47, 1 at 3.48 and 1 at 3.54 Å)", "Pd": "7 La at 2.83 to 3.34 Å", "Sn": "11 La at 3.31 to 3.70 Å"}, "lowest_mixture_of_other_formulas": [{"formula": "La7Pd3", "space_group": "P6_3mc", "share_of_atoms": 0.556, "formation_energy_eV_per_atom": -0.534, "structure_is_from": "the Materials Project"}, {"formula": "La5Sn3", "space_group": "P6_3/mcm", "share_of_atoms": 0.444, "formation_energy_eV_per_atom": -0.832, "structure_is_from": "the Materials Project"}], "energy_above_that_mixture_meV_per_atom": 72}, "notes_on_the_results": {"notes": ["DFT reaches this structure both by itself and after a learned potential has taken the relaxation's first steps. No distortion of lower symmetry was looked for, except any that an order of spins or orbitals brings, so the crystal may be unstable against one.", "The magnetic order is undecided, since the lowest states are too close to rank with confidence. Only some starts reach its moments, and DFT often gives such a metal moments that the real one lacks, so this one's may not be real."]}, "run_times": {"relaxation_and_ground_state": ["The learned potential PET-MAD, first guess at the structure, which DFT may not use (12 atoms): 13 s on 4 vCPUs (Intel Xeon).", "r²SCAN single point, 4 runs (12 atoms): from 20 s (90 k-points, light settings) to 51 s (24 k-points, spin-polarised) on 4 vCPUs (AMD EPYC), summing to 2.3 min.", "r²SCAN single point, 21 runs: from 16 s (12 atoms, 90 k-points, spin-polarised, light settings) to 3.1 min (12 atoms, 270 k-points, spin-polarised) on 16 vCPUs, summing to 14 min.", "r²SCAN relaxation, 3 runs (12 atoms): from 12 s (40 k-points, 4 steps) to 85 s (112 k-points, spin-polarised, 7 steps) on 16 vCPUs (AMD EPYC), summing to 2.3 min.", "r²SCAN single point with band energies (12 atoms, 270 k-points, bands at 208 k-points, spin-polarised): 3.3 min on 16 vCPUs (AMD EPYC).", "r²SCAN single point with density of states (12 atoms, 60 k-points, 480-point k-mesh for the density of states, spin-polarised): 2.2 min on 16 vCPUs (Intel Xeon).", "r²SCAN+SOC single point with density of states (12 atoms, 60 k-points, 480-point k-mesh for the density of states): 5.7 min on 16 vCPUs (AMD EPYC).", "Together these used 7.5 vCPU-hours."]}}